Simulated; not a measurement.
{"formula": "MoOI2", "space_group": "C2/m", "property": "magnetic ground state among collinear orders", "method": {"name": "r²SCAN+U+rVV10 (U = 2.7 eV on Mo)", "program": "dft", "known_error": "On oxides and halides with a U in our tests, it told rightly whether a magnet has a net moment or is an antiferromagnet in 158 of 184, missed measured ordered moments by 0.3 μB on average, and gave an order to 10 of 11 that really have none. Its competing phases and elements may have used any of our builds. Put on one zero, their energies agreed within 0.13 meV per atom in nine of ten, but about one magnetic run in fifty ended in another state."}, "notes": ["The moments are spins alone, and a site's is that within a sphere whose radius is about 0.4 of its atom's shortest bond. That holds only a third to three quarters of a 4d or 5d ion's spin.", "The values with spin–orbit coupling rest on a further run, with no atom moved and the spins started along c. All the others leave it out."], "caution": "Some of these results are doubtful; see the notes after them.", "structure": {"cell": {"a": 14.573, "b": 3.841, "c": 8.025, "beta": 106}, "sites": [["Mo", "4i", 0.0003, 0, 0.2538], ["O", "4i", 0.4996, 0, 0.7459], ["I", "4i", 0.1405, 0, 0.0696], ["I", "4i", 0.1443, 0, 0.5729]], "relaxed_in": "r²SCAN+U+rVV10 (U = 2.7 eV on Mo)", "starting_structure": "a calculated one from the Open Quantum Materials Database"}, "values": {"magnetic_order": "antiferromagnetic", "kind_of_order_is_decided_in_this_method": true, "net_moment_μB_per_formula_unit": 0.0, "site_moments_μB": {"Mo": [1.13, -1.13], "O": [0.21, -0.21]}, "with_spin_orbit": {"sizes_of_spin_moments_μB": {"Mo": 1.13, "O": 0.2}}, "without_it_on_the_same_k_points": {"sizes_of_spin_moments_μB": {"Mo": 1.13, "O": 0.21}}, "list_of_orders": [{"order": "the ground state's order (spins opposed in none of the Mo–Mo pairs at 3.84 Å, all at 3.96 Å, none at 4.07 Å and all at 7.51 Å)", "energy_meV_per_magnetic_atom": -12.2}, {"order": "spins opposed in none of the Mo–Mo pairs at 3.84 Å, all at 3.96 Å, none at 4.07 Å and none at 7.51 Å", "energy_meV_per_magnetic_atom": -12.0}, {"order": "spins opposed in none of the Mo–Mo pairs at 3.84 Å, all at 3.96 Å, all at 4.07 Å and all at 7.51 Å", "energy_meV_per_magnetic_atom": -7.2}, {"order": "spins opposed in none of the Mo–Mo pairs at 3.84 Å, none at 3.96 Å, all at 4.07 Å and none at 7.51 Å", "energy_meV_per_magnetic_atom": -1.1}, {"order": "parallel spins", "energy_meV_per_magnetic_atom": 0}, {"order": "spins opposed in all of the Mo–Mo pairs at 3.84 Å, all at 3.96 Å, all at 4.07 Å and half at 7.51 Å", "energy_meV_per_magnetic_atom": 255}]}, "ground_state": {"method": "r²SCAN+U+rVV10", "program": "dft", "energy_above_hull_meV_per_atom": 163}, "notes_on_the_results": {"notes": ["By their coarse meshes of k-points, the list's energies can be several meV off.", "Spins are parallel out to 3.84 Å, and opposed in all of the Mo–Mo pairs at 3.95 Å and in none at 4.07 Å. The spins form (001) layers 3.9 Å apart, two up and two down. The pairs that O bridges at over 140° are Mo–O–Mo at 3.84 Å (180°), all parallel.", "This is the lowest state found from 27 collinear starts. The list's distances and energies, per Mo, are from rougher runs with fewer k-points, on one structure close to the final one. With the two compared states relaxed and with the full k-points, this state lies 5.6 meV per Mo below parallel spins. The list leaves out further states, from +3.0 up.", "The electrons with a U may settle in several states, and this is the lowest that a search found in this cell.", "A U works against bonds between atoms of Mo or W, and favours moments in their place. In our tests the U stretched the Mo–Mo pairs of four halides 0.6 to 0.7 Å beyond their measured lengths, which r²SCAN alone missed by 0.2 to 0.3. It stretched two other crystals' by 0.2, and left several as they were. In this crystal, atoms of Mo or W have moments, and their polyhedra share edges or faces. Not all such neighbours really bond. But if these do, their moments, their couplings and the gap may be false, and a form with shorter bonds may be more stable. An oxide may also seem much more stable than it is: of 36 with such moments, the U lowered the energy above the hull in 28, and by over 100 meV per atom in 11.", "The crystal comes out as a metal with its U, which suits insulators: a U favours moments, and an order of charges or orbitals that would open a gap can be missed."]}}